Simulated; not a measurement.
{"formula": "Zr3VPd12", "space_group": "P4/mmm", "property": "magnetic ground state among collinear orders", "method": {"name": "r²SCAN", "program": "dft", "known_error": "On metals of V to Ni other than oxides and halides in our tests, it told rightly whether a magnet has a net moment or is an antiferromagnet in 82 of 96, made strong magnets' net moments 14% too large on average, and gave moments to 13 of 22 that have no magnetic order. Its competing phases and elements may have used any of our builds. Put on one zero, their energies agreed within 0.13 meV per atom in nine of ten, but about one magnetic run in fifty ended in another state."}, "notes": ["The moments are spins alone, and a site's is that within a sphere whose radius is about 0.4 of its atom's shortest bond.", "A label such as Pd2 counts that element's sites, in the structure's order.", "The polarisation is averaged over about 0.1 eV.", "Moments that are too large can reverse the polarisation's sign, as they do in iron.", "In our tests r²SCAN made most magnetic metals' net moments too large, a few by over half. A weak moment can be several times too large, and even a large one may not be real."], "caution": "Some of these results are doubtful; see the notes after them.", "structure": {"cell": {"a": 3.976, "c": 15.874}, "sites": [["Zr", "1a", 0, 0, 0], ["Zr", "2g", 0, 0, 0.2557], ["V", "1b", 0, 0, 0.5], ["Pd", "1c", 0.5, 0.5, 0], ["Pd", "1d", 0.5, 0.5, 0.5], ["Pd", "2h", 0.5, 0.5, 0.2515], ["Pd", "4i", 0, 0.5, 0.1259], ["Pd", "4i", 0, 0.5, 0.3783]], "relaxed_in": "r²SCAN", "starting_structure": "a calculated one from the Alexandria database"}, "values": {"magnetic_order": "ferromagnetic", "kind_of_order_is_decided_in_this_method": false, "net_moment_μB_per_formula_unit": 1.93, "magnetisation_T": 0.09, "site_moments_μB": {"V": 1.92, "Pd2": -0.04}, "spin_polarisation_at_fermi_level_percent": 51, "list_of_orders": [{"order": "parallel spins", "energy_meV_per_magnetic_atom": 0}, {"order": "spins opposed in none of the V–V pairs at 3.98 Å and all at 15.87 Å", "energy_meV_per_magnetic_atom": 2.5}, {"order": "spins opposed in 1/4 of the V–V pairs at 3.98 Å and none at 15.87 Å", "energy_meV_per_magnetic_atom": 4.1}, {"order": "spins opposed in half of the V–V pairs at 3.98 Å and none at 15.87 Å", "energy_meV_per_magnetic_atom": 20}, {"order": "spins opposed in all of the V–V pairs at 3.98 Å and all at 15.87 Å", "energy_meV_per_magnetic_atom": 22}]}, "ground_state": {"method": "r²SCAN", "program": "dft", "energy_above_hull_meV_per_atom": 3}, "notes_on_the_results": {"notes": ["By their coarse meshes of k-points, the list's energies can be several meV off.", "The magnetic order is undecided, since the lowest states are too close to rank with confidence. One of them has opposed spins and no net moment, and the values are for another.", "This is the lowest state found from eight collinear starts. The list's distances and energies, per V, are from rougher runs with fewer k-points, on the structure relaxed from parallel spins. With the full k-points, and relaxed only where that promised a gain, the best other state lies 0.1 meV per V higher. The list leaves out further states, from +22 up.", "By our own fit to the orders' energies, the couplings compete. So a non-collinear order, which this search leaves out, may be lower."]}}